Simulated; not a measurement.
{"formula": "Pt3In", "space_group": "P6_3/mmc", "property": "electric field gradients and quadrupole couplings", "method": {"name": "r²SCAN", "program": "dft", "known_error": "These runs use's own PAW data, which differ from the ground state's."}, "notes": ["The gradients are for atoms at rest. Vzz is the tensor's principal value of largest size. A coupling is the size of eQVzz/h, for the isotope's tabulated quadrupole moment Q (Stone, IAEA, INDC(NDS)-0833, 2021).", "Spin–orbit coupling is left out, which can move the gradients at and beside Pt and In. In our tests it moved some heavy elements' by next to nothing, and Bi's in Bi₂Se₃ by over half.", "We haven't compared a gradient at Pt with measurement, so the known error doesn't cover it."], "caution": "Some of these results are doubtful; see the notes after them.", "values": {"sites": {"Pt": {"Vzz_1e21_V_per_m2": -5.26, "asymmetry": 0.0, "Vzz_axis": "at right angles to c"}, "In": {"Vzz_1e21_V_per_m2": -0.36, "asymmetry": 0.0, "isotope": "115In", "quadrupole_coupling_size_MHz": 6.68, "highest_NQR_line_MHz": 1.11}}}, "structure": {"cell": {"a": 5.703, "c": 4.618}, "sites": [["Pt", "6h", 0.8361, 0.6722, 0.25], ["In", "2c", "1/3", "2/3", 0.25]], "relaxed_in": "r²SCAN", "starting_structure": "a calculated one from the Alexandria database"}, "ground_state": {"method": "r²SCAN", "program": "dft", "energy_above_hull_meV_per_atom": 51, "magnetic_order": "none"}, "notes_on_the_results": {"notes": ["Among the atoms of Pt, Vzz lies along 3 different directions.", "By Löwdin's projections in the DFT code, Pt's d orbitals hold 9.04 electrons, and dxy + dx²−y² − (dxz + dyz)/2 − dz² is +0.02, with z along the axis of Vzz. These counts move charge from anions to cations, so they compare only between sites with like neighbours, and to about 0.03 electron. A positive imbalance makes Vzz more positive, but uneven p orbitals, which aren't counted, often outweigh it.", "The gradient at Pt is what is left of large parts that cancel.", "At In, a coarser mesh of k-points may change the gradient by up to a quarter, or by 0.04 × 10²¹ V/m² where it is small.", "The remaining notes are on the crystal's structure and ground state.", "The crystal lies 51 meV per atom above another structure of this formula, a measured one (COD 9009698) in space group Pm-3m."]}, "run_times": {"this_property": ["r²SCAN single point with electric field gradients (8 atoms, 4,050 k-points): 58 s on 4 vCPUs (Intel Xeon).", "r²SCAN single point with electric field gradients on a coarser k-mesh as a check (8 atoms, 1,694 k-points): 37 s on 4 vCPUs (Intel Xeon).", "r²SCAN single point (8 atoms, 891 k-points): 29 s on 4 vCPUs (Intel Xeon).", "Together these used 8.3 vCPU-minutes."]}}